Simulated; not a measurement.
{"formula": "Sr2MgS3", "space_group": "Pnma", "property": "barrier to an ion's migration", "of": {"ion": "Mg", "charge": 2, "mechanism": "vacancy", "path": "the easiest"}, "method": {"name": "HSE06 in a supercell, on paths from nudged elastic bands in the learned potential PET-MAD", "program": "The DFT code, with UPET 0.3.1 and ASE 3.30 for the paths", "known_error": "In our tests on 21 barriers of charged defects in insulators, nearly all of them vacancies, HSE06 missed the measured one by 0.16 eV on average and was too low in 17, where r²SCAN missed by 0.13 eV."}, "notes": ["The barrier is the least energy, above the lowest form of one isolated vacancy, at which the hops that were found join into an endless path. The energy to make the vacancy, its binding to other defects, and zero-point motion are left out.", "The supercell has 96 atoms and repeats every 12.0 Å, with the crystal's lattice held. The vacancy is made by removing Mg²⁺, against a uniform background charge, so no polaron goes with it. The lattice is r²SCAN's, and HSE06's own could give another barrier. The potential has no notion of charge, so its own energies may be those of another charge.", "The potential's own figures and the size corrections come from structures that the learned potential PET-MAD relaxed and DFT didn't. The potential was trained on r²SCAN, and has no notion of charge.", "Each energy has its own size correction, for the strain between the defect and its periodic copies, which the potential finds in a cell of 288 atoms. By a sum over point charges, the charge's interaction with its copies makes the barrier too high by about 0.5 eV divided by the static permittivity, which wasn't calculated.", "HSE06 samples the supercell's whole zone with one special k-point.", "The search follows a limited number of forms and hops, and can miss a lower path.", "Fixed settings of the search for hops, unless a run says otherwise: BFGS relaxes the defect's forms to 0.015 eV/Å or for 150 steps, whichever comes first. Each hop is first relaxed halfway along, in up to 5 of the roomiest ways past the atoms in between. Only hops that may bear on a barrier, and a few more, get a band, by one of those ways. Another way gets one only if its middle lies below that band's top, so a lower way can be missed. A band starts with 5 to 9 images between its ends, and has springs of 1 eV/Å² and the improved tangent. FIRE moves it to 0.3 eV/Å or for 25 steps, and then, with its top image climbing and looser limits for the others, to 0.04 eV/Å or for 80 steps. A band that passes a resting place is split there. A top image that hasn't settled is then moved on its own, by BFGS. A hop is given up if its ends relax to other places, if over 0.12 eV/Å is left on its top image, or if an atom jumps over 2.2 Å between images. In a larger cell BFGS relaxes each form and saddle to 0.01 eV/Å or for 110 steps, with a saddle kept from moving along its unstable mode, or along its band if none is found. It counts as lost there if its fastest atom's distance to one of its 4 nearest neighbours changes by over 0.3 Å. Any band still running 120 minutes into the search is stopped, and so is any relaxation at 180 minutes.", "Fixed settings of the denser bands in PET-MAD: up to 12 hops that still have no saddle, and may decide the easiest path or the barrier that was asked for, get such bands from two starts, and keep the lower. Those have 7 to 35 images between their ends, whatever number the run has set, and springs of 5 eV/Å². FIRE moves them whole for up to 250 steps, and only then do their top images climb, by BFGS. They are given up 220 minutes into the search, and in this potential the search's other two limits on time are 180 minutes longer than usual.", "Fixed settings of DFT's correction of a hop: it takes up to 10 quasi-Newton steps, which start from the potential's force constants and move no atom over 0.2 Å. They end once the next is predicted to change the energy by under 0.02 eV, or 0.06 after the last that is allowed, and that change is added. A saddle whose first forces reach 0.15 eV/Å (rms) is also tested by a step off it, if any step is left. HSE06 takes its own such steps after the semilocal functional's, from that one's geometry and force constants wherever it has settled the cell.", "The remaining notes are on the crystal's structure and ground state.", "The gap in r²SCAN is typically 20 to 30% too narrow, by our tests."], "caution": "Some of these results are doubtful; see the notes after them.", "values": {"barrier_eV": 1.78, "path_crosses_the_crystal": "along b", "hops_calculated_in_DFT": [{"between": "two Mg sites", "length_Å": 4.12, "direction": "along b", "saddle_above_the_lowest_form_eV": 1.78}], "neighbours_of_the_moving_ion": {"at_the_limiting_saddle": "3 S at 2.29 to 2.63 Å, 2 more S at 2.86 Å and 3 Sr at 2.91 to 3.37 Å", "nearest_other_atom_there": "S at 4.59 Å", "nearest_S_there_had_they_not_moved": "1.91 to 2.87 Å", "nearest_S_when_it_is_on_its_lattice_site": "4 at 2.41 to 2.45 Å"}, "size_correction_in_the_barrier_eV": -0.01, "by_the_learned_potential_alone": {"barrier_eV": 1.74, "energies_along_the_limiting_hop_without_size_correction_eV": [0.0, 0.29, 1.01, 1.52, 1.72, 1.75, 1.73, 1.53, 0.98, 0.25, 0.0], "limiting_hop_bows_by_Å": 0.6}}, "structure": {"cell": {"a": 8.663, "b": 4.122, "c": 16.564}, "sites": [["Sr", "4c", 0.0934, 0.25, 0.2178], ["Sr", "4c", 0.2161, 0.25, 0.9516], ["Mg", "4c", 0.1081, 0.25, 0.6247], ["S", "4c", 0.0357, 0.25, 0.4031], ["S", "4c", 0.1648, 0.25, 0.7695], ["S", "4c", 0.3679, 0.25, 0.5723]], "relaxed_in": "r²SCAN", "starting_structure": "a calculated one from the Open Quantum Materials Database"}, "ground_state": {"method": "r²SCAN", "program": "dft", "energy_above_hull_meV_per_atom": 58, "magnetic_order": "none"}, "notes_on_the_results": {"notes": ["For the vacancy, DFT's energy is that of a structure which the potential relaxed and DFT didn't, since DFT's forces on it were already small.", "For comparison, r²SCAN by the DFT code puts the limiting saddle 1.84 eV above the same form of the vacancy, with the same correction for the cell's size, where HSE06 has 1.78. r²SCAN's forces were already small for the vacancy and the saddle, which it left as the potential had relaxed them.", "On the vacancy as the potential had relaxed it, HSE06 found forces of 0.04 eV/Å (rms), for which the change from relaxing, under 0.02 eV, was only estimated. On the saddle as the potential had relaxed it, HSE06 found forces of 0.05 eV/Å (rms), and took 1 step, which moved atoms by up to 0.05 Å.", "Of 3 candidate hops, the potential has a finished band for each. With no correction for the cell's size, it has the limiting hop's top at 1.75 eV. The lowest hops that this calculation left to the potential are one of 4.98 Å, with its top at 2.54 eV; one of 6.00 Å along ⟨201⟩, at 4.35 eV.", "HSE06's barrier was sought only for the easiest path. In the semilocal functional, the easiest path takes 1.84 eV, and joining hops into one network in all three directions takes 4.28 eV, by a calculation that rests partly on structures which only the potential relaxed. The search tries no hop longer than 6.3 Å, and the 4.28 eV hop is nearly that long, so it may have missed a lower path.", "In the supercell the potential has 1.75 eV for the saddle that limits its own easiest path, and on the same structures, with no atom moved, a second potential, PET-OMat, has 1.68 eV."]}, "run_times": {"this_property": ["HSE06 single point, 4 runs: from 18 s (24 atoms, 8 k-points) to 1.9 min (95 atoms, 1 k-point, charged cell) on 16 vCPUs (AMD EPYC), summing to 5.9 min.", "r²SCAN single point (24 atoms, 8 k-points): 11 s on 4 vCPUs (AMD EPYC).", "r²SCAN single point, 2 runs (95 atoms, 1 k-point, charged cell): 17 to 19 s each on 16 vCPUs (AMD EPYC).", "The learned potential PET-MAD, relaxations and nudged elastic bands for a vacancy's hops, then single points of the smaller cell in PET-OMat (95 atoms, at least 3 paths, minima and saddles relaxed again with 287 atoms): 4.9 min on 16 vCPUs (AMD EPYC).", "The learned potential PET-MAD, finite-difference Hessian to precondition DFT's steps, 2 runs (95 atoms): 65 to 77 s each on 4 vCPUs (Intel Xeon).", "Together these used 3.2 vCPU-hours."]}}